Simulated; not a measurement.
{"formula": "Ni5SnSi", "space_group": "P4/mmm", "property": "Bader charges", "method": {"name": "r²SCAN, with Bader's analysis of the density", "program": "our DFT code", "known_error": "In our tests on over 100 crystals, our DFT code's and VASP's mean charges of an element differed by 0.01 e in the median, and by about 0.3 e at most, in perchlorates, where our DFT code's match a calculation with all the electrons."}, "notes": ["Sites are numbered by element in the order of the structure's list, and are given only where an element's atoms differ by 0.05 e or more.", "A Bader charge is not an oxidation state: in a salt it's usually smaller, and in an alloy it also counts how the atoms share the space.", "Our own script averages the atoms' charges, and gives any maximum of the density on a bond between two like atoms of a non-metal or metalloid to those atoms.", "Electrons between the atoms, as in an electride, count as an atom's unless the density has a maximum there.", "The values leave out spin–orbit coupling."], "structure": {"cell": {"a": 3.703, "c": 6.303}, "sites": [["Ni", "1a", 0, 0, 0], ["Ni", "4i", 0, 0.5, 0.2926], ["Sn", "1c", 0.5, 0.5, 0], ["Si", "1b", 0, 0, 0.5]], "relaxed_in": "r²SCAN", "starting_structure": "a calculated one from the Alexandria database"}, "values": {"mean_charges_e": {"Ni": -0.23, "Sn": 0.54, "Si": 0.6}, "charges_of_unlike_sites_e": {"Ni1": -0.16, "Ni2": -0.25}, "mean_basin_volumes_Å3": {"Ni": 12.2, "Sn": 15.1, "Si": 10.6}}, "ground_state": {"method": "r²SCAN", "program": "our DFT code", "energy_above_hull_meV_per_atom": 54, "magnetic_order": "none"}, "run_times": {"this_property": ["Our DFT code, r²SCAN single point with Bader charges (7 atoms, 980 k-points): 32 s on 4 vCPUs (AMD EPYC)."]}}